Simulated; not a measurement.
{"formula": "RbC6O2Br4", "space_group": "P2_12_12_1", "property": "relaxed structure and formation energy", "method": {"name": "r²SCAN", "program": "dft", "known_error": "On oxides and halides in our tests, it missed measured formation enthalpies by 0.07 eV per atom and volumes by 1% on average. Its competing phases and elements may have used any of our builds. Put on one zero, their energies agreed within 0.13 meV per atom in nine of ten, but about one magnetic run in fifty ended in another state."}, "notes": ["A learned potential took the relaxation's first steps, and DFT finished it. No distortion of lower symmetry was looked for, except any that an order of spins or orbitals brings, so the crystal may be unstable against one.", "A label such as C1 counts that element's sites, in the structure's order.", "Our list of phases has no other structure of this formula, so none was compared.", "r²SCAN can choose the wrong magnetic order, or give one to a crystal that really has none."], "caution": "Some of these results are doubtful; see the notes after them.", "structure": {"cell": {"a": 4.439, "b": 13.962, "c": 17.449}, "sites": [["Rb", "4a", 0.2394, 0.0916, 0.3631], ["C", "4a", 0.0938, 0.5467, 0.8321], ["C", "4a", 0.096, 0.5769, 0.9065], ["C", "4a", 0.0899, 0.5596, 0.4421], ["C", "4a", 0.0965, 0.5909, 0.3679], ["C", "4a", 0.2464, 0.4602, 0.8075], ["C", "4a", 0.2434, 0.4731, 0.4667], ["O", "4a", 0.2426, 0.4321, 0.7393], ["O", "4a", 0.2372, 0.4436, 0.5345], ["Br", "4a", 0.1022, 0.2038, 0.1634], ["Br", "4a", 0.1051, 0.1168, 0.7452], ["Br", "4a", 0.1176, 0.1269, 0.9806], ["Br", "4a", 0.1129, 0.1877, 0.5614]], "relaxed_in": "r²SCAN", "before_relaxation": {"source": "a measured one from the Crystallography Open Database", "space_group": "P2_12_12_1", "cell": {"a": 4.338, "b": 13.864, "c": 17.466}, "sites": [["Rb", "4a", 0.2384, 0.0962, 0.3609], ["C", "4a", 0.089, 0.5463, 0.833], ["C", "4a", 0.094, 0.5778, 0.907], ["C", "4a", 0.098, 0.5604, 0.4438], ["C", "4a", 0.1035, 0.5924, 0.3709], ["C", "4a", 0.244, 0.4596, 0.8101], ["C", "4a", 0.248, 0.4726, 0.4673], ["O", "4a", 0.2424, 0.4285, 0.7422], ["O", "4a", 0.2461, 0.4414, 0.5351], ["Br", "4a", 0.1006, 0.2073, 0.1585], ["Br", "4a", 0.1069, 0.1171, 0.7452], ["Br", "4a", 0.1135, 0.1276, 0.9774], ["Br", "4a", 0.1221, 0.1901, 0.5629]]}}, "values": {"formation_energy_eV_per_atom": -0.3, "energy_above_hull_meV_per_atom": 343, "cohesive_energy_eV_per_atom": 4.72, "band_gap_eV": 0.72, "gap_is_direct": false, "least_direct_gap_eV": 0.74, "density_g_per_cm3": 3.13, "volume_Å3_per_atom": 20.8, "magnetic_order": "antiferromagnetic", "kind_of_order_is_decided_in_this_method": false, "net_moment_μB_per_formula_unit": 0.0, "dimensions_of_bonding": 3, "is_polar": false, "nearest_neighbours_Å": {"C–O": 1.25, "C–C": 1.37, "C–Br": 1.88, "Rb–O": 2.86}, "neighbours": {"Rb": "4 O (1 at 2.86, 2 at 2.88 and 1 at 2.90 Å) and 5 Br at 3.63 to 3.87 Å [1 more Br at 4.35 Å]", "C1, C2, C3 and C4": "2 C at 1.37 to 1.45 Å (122 to 123° apart) and 1 Br at 1.88 to 1.89 Å", "C5 and C6": "1 O at 1.25 Å and 2 C at 1.45 Å", "O1 and O2": "1 C at 1.25 Å and 2 Rb at 2.86 to 2.90 Å", "Br1, Br2 and Br3": "1 C at 1.88 to 1.89 Å and 1 Rb at 3.63 to 3.87 Å", "Br4": "1 C at 1.89 Å and 2 Rb at 3.74 and 3.75 Å"}, "shortest_distances_of_other_pairs_Å": {"Rb–C": 3.76}, "lowest_mixture_of_other_formulas": [{"formula": "C", "share_of_atoms": 0.385}, {"formula": "RbBr3", "space_group": "Pnma", "share_of_atoms": 0.308, "formation_energy_eV_per_atom": -1.064, "structure_is_by_analogy": true}, {"formula": "CO2", "space_group": "Pa-3", "share_of_atoms": 0.231, "formation_energy_eV_per_atom": -1.365, "structure_is_from": "the Materials Project"}, {"formula": "Br2", "share_of_atoms": 0.077}], "energy_above_that_mixture_meV_per_atom": 343}, "measured": ["Measured at an unlisted temperature: a = 4.338 Å, b = 13.864 Å and c = 17.466 Å (Molčanov et al., CrystEngComm, 2011; COD 7206340). The relaxed volume is 3.0% larger. In the measured cell, the relaxed fractional coordinates put every atom within 0.10 Å of its measured place.", "Measured: volume 19.69 Å³/atom (100 K, diffraction).", "Measured: volume 20.20 Å³/atom (293 K, diffraction)."], "notes_on_the_results": {"notes": ["The hull is built from a list of measured and predicted phases of these elements, in the same method. Most of those were relaxed by a learned potential and then loosely by DFT, which in a few left the potential's cell as it was. Unlike the crystal, the competing phases and elements weren't searched for opposed orders of spins that no one atom holds, which could lower some of them.", "The formation energy is relative to bcc Rb, graphite, O₂ molecules and solid Br₂.", "The relaxed crystal is itself among the listed phases, and the Materials Project or the COD lists a sample in its space group.", "The magnetic order is undecided, since the lowest states are too close to rank with confidence. Each spin is spread over several atoms or lies between them. The spin density's absolute value adds up to 1.12 μB per formula unit, and the moments within atomic spheres, without their signs, to 0.42. The state that counts as parallel spins has a net moment of 1.00 μB per formula unit.", "The gap depends on the order: in r²SCAN and on the same k-points, another state, with a net moment of 1.0 μB per formula unit, has a gap that is 0.10 eV narrower.", "The band gap is indirect, from a point near k = (0.24, 0, 0.5) to the zone-boundary point k = (0.5, 0, 0.5). The least direct gap lies at a point near k = (0.41, 0, 0.5). Here k is in the reciprocal axes of the conventional cell.", "Where a spin is spread over several atoms, as here, the gap in r²SCAN was typically about half of HSE06's in our tests."]}, "run_times": {"relaxation_and_ground_state": ["The learned potential PET-MAD, first guess at the structure, which DFT may not use (52 atoms): 20 s on 4 vCPUs (AMD EPYC).", "r²SCAN single point, 14 runs: from 20 s (52 atoms, 12 k-points, spin-polarised, light settings) to 74 s (52 atoms, 60 k-points, spin-polarised) on 16 vCPUs (AMD EPYC), summing to 7.5 min.", "r²SCAN single point (52 atoms, 12 k-points, light settings): 34 s on 4 vCPUs (AMD EPYC).", "r²SCAN relaxation, 3 runs (52 atoms): from 42 s (60 k-points, 2 steps) to 68 s (16 k-points, spin-polarised, 6 steps) on 16 vCPUs (AMD EPYC), summing to 2.7 min.", "r²SCAN single point, 22 runs (spin-polarised): from 73 s (104 atoms, 3 k-points, light settings) to 7.3 min (104 atoms, 6 k-points, light settings) on 4 vCPUs (Intel Xeon), summing to 81 min.", "r²SCAN single point, 11 runs (spin-polarised): from 84 s (104 atoms, 6 k-points, light settings) to 5.5 min (104 atoms, 24 k-points) on 16 vCPUs (Intel Xeon), summing to 26 min.", "r²SCAN single point with band energies, 2 runs (52 atoms, 60 k-points, spin-polarised): 4.2 min (bands at 61 k-points) and 4.7 min (bands at 24 k-points) on 16 vCPUs (Intel Xeon).", "Together these used 17 vCPU-hours."]}}